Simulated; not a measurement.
{"formula": "Y2Fe14B", "space_group": "P4_2/mnm", "property": "sound speeds, the Debye temperature, and rough estimates of the thermal conductivity", "method": {"name": "Christoffel's equation for sound, starting from the crystal as relaxed in BLYP", "program": "dft", "run_in": "BLYP", "by_quantity": ["Debye temperature, longitudinal speed of sound, transverse speed of sound: BLYP, from the elastic constants"], "in_general": "The elastic constants, from strained cells in the ground state's own method, give the speeds and the Debye temperature. Cahill's model gives the conductivity of a glass, and Slack's formula a rough one for the crystal, with no scattering calculated and the anharmonicity guessed from Poisson's ratio. In our test on 51 measured crystals, with r²SCAN's elastic constants, Slack's was typically off by a factor of 2.6, either way. The ground state's own program gives the stresses. Our own scripts fit the elastic constants to them, and apply the published formulas."}, "structure": {"cell": {"a": 8.828, "c": 12.045}, "sites": [["Y", "4f", 0.1434, 0.1434, 0], ["Y", "4g", 0.2654, 0.7346, 0], ["Fe", "4c", 0, 0.5, 0], ["Fe", "4e", 0, 0, 0.3848], ["Fe", "8j", 0.1831, 0.1831, 0.2539], ["Fe", "8j", 0.4034, 0.4034, 0.3], ["Fe", "16k", 0.0371, 0.6418, 0.1745], ["Fe", "16k", 0.0661, 0.7246, 0.3737], ["B", "4f", 0.3747, 0.3747, 0]], "relaxed_in": "BLYP", "starting_structure": "a measured one from the Crystallography Open Database"}, "values": {"longitudinal_sound_speed_of_a_polycrystal_in_km/s": 5.54, "shear_sound_speed_of_a_polycrystal_in_km/s": 2.91, "Debye_mean_of_the_sound_speeds_in_km/s": 3.24, "highest_sound_speed_in_any_direction_in_km/s": 5.73, "lowest_sound_speed_in_any_direction_in_km/s": 2.62, "acoustic_impedance_of_a_polycrystal_in_MRayl": 38.0, "Debye_temperature_from_the_elastic_constants_in_K": 403, "least_lattice_thermal_conductivity_at_300_K_by_Cahill's_model_in_W/(m_K)": 0.97, "lattice_thermal_conductivity_at_300_K_by_Slack's_formula_in_W/(m_K)": null}, "notes_on_the_results": {"notes": ["Sound, from the elastic constants by the DFT code's BLYP: in a polycrystal 5.54 km/s lengthwise and 2.91 in shear, from a bulk modulus of 133 GPa, a shear modulus of 58.0 GPa and a density of 6.87 g/cm³. Its acoustic impedance is 38.0 MRayl.", "The three waves' speeds in km/s are 5.73, 2.85 and 2.62 along a; 5.63, 2.85 and 2.85 along c. Over all directions they range from 2.62 to 5.73.", "Debye temperature: 403 K, from a mean speed of 3.24 km/s, which is over the single crystal's directions and weights the slowest waves most.", "Cahill's model gives 0.97 W/(m K) at 300 K for the conductivity that its lattice would have as a glass, which is roughly the least that it could have.", "In BLYP it is a metal, whose electrons carry and scatter heat, so Slack's estimate is left out."]}, "run_times": {"this_calculation": ["BLYP relaxation in a fixed cell for the elastic constants, 2 runs (68 atoms, 100 k-points, spin-polarised): 35 min (7 steps) and 64 min (6 steps) on 32 vCPUs (AMD EPYC).", "BLYP relaxation in a fixed cell for the elastic constants, 3 runs (68 atoms, 100 k-points, spin-polarised): from 15 min (5 steps) to 1.8 h (6 steps) on 16 vCPUs (AMD EPYC), summing to 2.8 h.", "Together these used 98 vCPU-hours."]}}